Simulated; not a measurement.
{"formula": "NH4Ho(SO4)2·H2O", "space_group": "P2_1/c", "property": "electric field gradients and quadrupole couplings", "method": {"name": "r²SCAN", "program": "our DFT code", "known_error": "In our tests on 74 crystals, 83 quadrupole couplings of various elements lay typically 10% from the measured ones, and within 25% four times in five, though small ones can be far off."}, "notes": ["The gradients are for atoms at rest. Vzz is the tensor's principal value of largest size. A coupling is the size of eQVzz/h, for the isotope's tabulated quadrupole moment Q (Stone, IAEA, INDC(NDS)-0833, 2021). A site's number counts its element's sites in the structure's order.", "Our tests had no ²H, and no ¹⁴N in a molecule. Where water or a CH₃, NH₃ or NH₄ group turns, a measured coupling is an average, and can be far smaller.", "Any hyperfine field from the 4f moments of Ho is left out.", "The remaining notes are on the crystal's structure and ground state.", "Ho is calculated as trivalent, with its 4f electrons held in the core, so their moment and levels are left out. Its PAW file is pslibrary's, regenerated with an added f projector that was set by agreement with VASP.", "The gap in r²SCAN is usually too narrow, but the 4f levels that are left out, above all Pr's and Tb's, can really lie inside a wide gap, and make the real one narrower still."], "values": {"sites": {"N": {"Vzz_1e21_V_per_m2": -0.94, "asymmetry": 0.59, "Vzz_axis": "at 56° to the line to its nearest atom, an H", "isotope": "14N", "quadrupole_coupling_size_MHz": 0.465, "highest_NQR_line_MHz": 0.418}, "H1": {"Vzz_1e21_V_per_m2": 2.99, "asymmetry": 0.02, "isotope": "2H", "quadrupole_coupling_size_MHz": 0.207, "highest_NQR_line_MHz": 0.156}, "H2": {"Vzz_1e21_V_per_m2": 3.14, "asymmetry": 0.0, "isotope": "2H", "quadrupole_coupling_size_MHz": 0.217, "highest_NQR_line_MHz": 0.163}, "H3": {"Vzz_1e21_V_per_m2": 3.26, "asymmetry": 0.02, "isotope": "2H", "quadrupole_coupling_size_MHz": 0.225, "highest_NQR_line_MHz": 0.17}, "H4": {"Vzz_1e21_V_per_m2": 2.6, "asymmetry": 0.0, "isotope": "2H", "quadrupole_coupling_size_MHz": 0.18, "highest_NQR_line_MHz": 0.135}, "H5": {"Vzz_1e21_V_per_m2": 3.8, "asymmetry": 0.1, "isotope": "2H", "quadrupole_coupling_size_MHz": 0.263, "highest_NQR_line_MHz": 0.204}, "H6": {"Vzz_1e21_V_per_m2": 3.83, "asymmetry": 0.13, "isotope": "2H", "quadrupole_coupling_size_MHz": 0.265, "highest_NQR_line_MHz": 0.207}, "Ho": {"Vzz_1e21_V_per_m2": null}, "S1": {"Vzz_1e21_V_per_m2": -0.81, "asymmetry": 0.26, "isotope": "33S", "quadrupole_coupling_size_MHz": 1.37, "highest_NQR_line_MHz": 0.691}, "S2": {"Vzz_1e21_V_per_m2": -1.71, "asymmetry": 0.36, "isotope": "33S", "quadrupole_coupling_size_MHz": 2.88, "highest_NQR_line_MHz": 1.47}, "O1": {"Vzz_1e21_V_per_m2": 12.9, "asymmetry": 0.09, "isotope": "17O", "quadrupole_coupling_size_MHz": 7.96, "highest_NQR_line_MHz": 2.39}, "O2": {"Vzz_1e21_V_per_m2": 13.7, "asymmetry": 0.07, "isotope": "17O", "quadrupole_coupling_size_MHz": 8.47, "highest_NQR_line_MHz": 2.54}, "O3": {"Vzz_1e21_V_per_m2": 13.9, "asymmetry": 0.02, "isotope": "17O", "quadrupole_coupling_size_MHz": 8.6, "highest_NQR_line_MHz": 2.58}, "O4": {"Vzz_1e21_V_per_m2": 12.7, "asymmetry": 0.19, "isotope": "17O", "quadrupole_coupling_size_MHz": 7.84, "highest_NQR_line_MHz": 2.34}, "O5": {"Vzz_1e21_V_per_m2": -14.1, "asymmetry": 0.75, "isotope": "17O", "quadrupole_coupling_size_MHz": 8.71, "highest_NQR_line_MHz": 2.4}, "O6": {"Vzz_1e21_V_per_m2": 13.9, "asymmetry": 0.12, "isotope": "17O", "quadrupole_coupling_size_MHz": 8.58, "highest_NQR_line_MHz": 2.57}, "O7": {"Vzz_1e21_V_per_m2": 13.8, "asymmetry": 0.02, "isotope": "17O", "quadrupole_coupling_size_MHz": 8.54, "highest_NQR_line_MHz": 2.56}, "O8": {"Vzz_1e21_V_per_m2": 13.0, "asymmetry": 0.11, "isotope": "17O", "quadrupole_coupling_size_MHz": 8.07, "highest_NQR_line_MHz": 2.42}, "O9": {"Vzz_1e21_V_per_m2": 13.7, "asymmetry": 0.1, "isotope": "17O", "quadrupole_coupling_size_MHz": 8.45, "highest_NQR_line_MHz": 2.53}}}, "structure": {"cell": {"a": 10.159, "b": 8.322, "c": 10.256, "beta": 119.44}, "sites": [["N", "4e", 0.2079, 0.1677, 0.1771], ["H", "4e", 0.1, 0.1722, 0.1607], ["H", "4e", 0.232, 0.0564, 0.1523], ["H", "4e", 0.2173, 0.2485, 0.6097], ["H", "4e", 0.2834, 0.1985, 0.2868], ["H", "4e", 0.3108, 0.5251, 0.4679], ["H", "4e", 0.4374, 0.5609, 0.6283], ["Ho", "4e", 0.2549, 0.6384, 0.0376], ["S", "4e", 0.0589, 0.6365, 0.1832], ["S", "4e", 0.4944, 0.2062, 0.5989], ["O", "4e", 0.0744, 0.7421, 0.5849], ["O", "4e", 0.0795, 0.7132, 0.3219], ["O", "4e", 0.0946, 0.0654, 0.3945], ["O", "4e", 0.1757, 0.5141, 0.2137], ["O", "4e", 0.3329, 0.5869, 0.5569], ["O", "4e", 0.3758, 0.6231, 0.9004], ["O", "4e", 0.4012, 0.0884, 0.626], ["O", "4e", 0.4035, 0.2079, 0.9583], ["O", "4e", 0.4466, 0.6789, 0.2745]], "relaxed_in": "r²SCAN", "starting_structure": "a measured one from the Crystallography Open Database"}, "ground_state": {"method": "r²SCAN", "program": "our DFT code", "energy_above_hull_meV_per_atom": 0, "magnetic_order_without_4f_moments": "none"}, "notes_on_the_results": {"notes": ["In 10²¹ V/m², Vzz comes out as −5.37 (asymmetry 0.65) at Ho. That isn't given as a value, since the 4f electrons are frozen as a round shell, which leaves out their own gradient.", "By Löwdin's projections, N's p orbital along the axis of Vzz holds 1.43 electrons, and the two across it 1.40 each on average. These counts move charge from anions to cations, so they compare only between sites with like neighbours, and to about 0.03 electron. In our tests an imbalance of under 0.2 electron followed the gradient poorly."]}, "run_times": {"this_property": ["Our DFT code, r²SCAN single point with electric field gradients (76 atoms, 60 k-points): 34 s on 16 vCPUs (AMD EPYC).", "Our DFT code, r²SCAN single point (76 atoms, 60 k-points): 59 s on 16 vCPUs (AMD EPYC).", "Together these used 25 vCPU-minutes."]}}